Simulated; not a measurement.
{"formula": "GdI3", "space_group": "R-3", "property": "effective masses", "method": {"name": "r²SCAN+rVV10 without spin–orbit coupling or phonons, as the bare bands' conductivity masses, averaged over each edge's carriers at 300 K", "program": "The DFT code and BoltzTraP2 26.3.1"}, "notes": ["A carrier's mass is the harmonic mean over directions.", "The distance to the next band is the least at one k-point, among the states within 0.1 eV of the edge.", "Spin–orbit coupling on its heavy atoms can change the masses markedly.", "The moments are held in their order, which a real crystal may have lost at 300 K. Another order, even of nearly the same energy, can halve or double a heavy mass.", "Values are capped at 50 mₑ. A heavier mass is only rough, and the interpolation's noise can make it far too light.", "Coordinates of k are in the reciprocal axes of the conventional cell.", "The remaining notes are on the crystal's structure and ground state.", "The gap of a halide in r²SCAN+rVV10 is typically 25 to 35% too narrow, by our tests.", "With spin–orbit coupling a gap in r²SCAN+rVV10 is usually too narrow, so it needn't be nearer the real one than the gap without.", "r²SCAN+rVV10 can choose the wrong magnetic order, or give one to a crystal that really has none."], "caution": "Some of these results are doubtful; see the notes after them.", "values": {"electron_mass_mₑ": "over 50", "electron_masses_by_direction_mₑ": {"in the ab plane": "over 50", "along c": "over 50"}, "electron_density_of_states_mass_mₑ": 46, "effective_density_of_conduction_states_at_300_K_per_cm3": 7.8e+21, "conduction_bottom_at": "zone-boundary point k = (0, 0.5, 1)", "distance_to_the_next_conduction_band_of_its_spin_eV": 0.01, "hole_mass_mₑ": 1.1, "hole_masses_by_direction_mₑ": {"in the ab plane": 2.6, "along c": 0.52}, "hole_density_of_states_mass_mₑ": 1.7, "effective_density_of_valence_states_at_300_K_per_cm3": 5.5e+19, "valence_top_at": "Γ", "distance_to_the_next_valence_band_of_its_spin_eV": 0.04}, "structure": {"cell": {"a": 7.559, "c": 20.842}, "sites": [["Gd", "6c", 0, 0, 0.1663], ["I", "18f", 0.0009, 0.3419, 0.4153]], "relaxed_in": "r²SCAN+rVV10", "starting_structure": "a calculated one, made by putting other elements into a structure from the Materials Project or the Crystallography Open Database and relaxing it with the learned potential PET-OMat"}, "ground_state": {"method": "r²SCAN+rVV10", "program": "dft", "energy_above_hull_meV_per_atom": 0, "magnetic_order": "antiferromagnetic"}, "notes_on_the_results": {"notes": ["Electrons, whose edge lies at the zone-boundary point k = (0, 0.5, 1): 270 mₑ in the ab plane and 3400 along c, with a harmonic mean of 380. Their density-of-states mass, with all bands and valleys, is 46.0 mₑ. At the edge's own wavevector, the next band of its spin lies 0.04 eV higher. Among the states within 0.1 eV of the edge, that vertical distance falls to about 0.01 eV.", "HSE06 puts the conduction bottom at zone-boundary point k = (0.5, 0, 0.5), so the electrons' masses may differ from these.", "The conduction bottom is probably gadolinium's empty 4f level, as it chiefly was in 161 of the 162 similar crystals with such heavy electrons whose edges we analysed. The electrons' masses then depend strongly on where that level falls, and in one repeat a second code's was nearly three times as heavy."], "on_the_method": {"known_error": "We have no test on magnets or on bands as narrow as its electrons', whose masses depend strongly on the functional, and whose real carriers often hop as small polarons."}}, "run_times": {"this_property": ["r²SCAN+rVV10 single point with band energies, 6 runs (8 atoms, 5×5×5 k-mesh, spin-polarised): from 32 s to 70 s (both of those: bands at 320 k-points) on 16 vCPUs, summing to 4.7 min.", "BoltzTraP2, band interpolation and Boltzmann transport (8 atoms, 24 bands, 347 irreducible k-points): 26 s on 4 vCPUs (Intel Xeon).", "Together these used 77 vCPU-minutes."]}}